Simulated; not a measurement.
{"material": "amorphous SiO₂/largely crystalline HfO₂ with an oxide layer of 75% Ga and 25% Nb", "family": "dipole layers between amorphous silica and largely crystalline hafnia", "design": {"dopant": "Nb", "codopant": "Ga", "share": 75}, "added_cations_1e14_per_cm2": {"Ga": 5.44, "Nb": 1.81}, "method": "Learned potentials made this structure. NEP89 quenched the two films, and PET-MAD relaxed them, and then, with every mass set to 25 u, melted the middle of the stack at 5000 K, held it at 3200 K for 4.5 ps, cooled it to 1400 K in 9 ps and then to 100 K, and relaxed it. r²SCAN at 500 eV (PAW, Γ point, dipole correction) then relaxed it for up to 12 steps, towards 0.12 eV/Å. Atoms tagged 0 stayed where the potentials put them, and those tagged 2 moved as one body. The undoped stacks' and crystalline oxides' values were calculated beforehand in the DFT code, with the same PAW files. A threshold shift is the vacuum step of a blank, which is the same stack with a layer of HfO₂, less this stack's.", "check_against_measurements": "This method missed its check: for six elements, differences between mean shifts were 0.32 V off, where 0.25 was allowed and predicting no change gives 0.44. That supports a large change's direction, and not its size. The other quantities are unchecked. No measured shift was compared for Ga. No measured shift was compared for Nb.", "limits": "There is no silicon channel, gate metal or fixed charge, and the layer was put at the interface by hand. The potentials have no explicit long-range electrostatics. PET-MAD's energies favour large dipoles more than r²SCAN's do, so it probably exaggerates differences between layers. The slab's free faces can set its gap. The melt's height is fixed by an assumed volume for each oxide, which the added thickness mostly repeats.", "note": "This is one small glass. Its step scatters from glass to glass by 0.6 to 1.2 V, depending on the layer, so only the mean of many is a prediction. A state's shares are as the DFT code divides it among the atoms, and another division would give other shares.", "zero_of_the_shifts": "The blank only adds HfO₂ to HfO₂, which should shift nothing, yet its vacuum step lies 0.26 ± 0.05 V from that of the stack with no layer, for an unknown cause. So the zero of these shifts is unsure by about that much, and those from the blank were mostly more negative than the measured ones.", "threshold_shift_of_all_cells_V": {"mean": 0.107, "standard_error": 0.062, "cells": 126, "mean_from_the_stack_with_no_layer": 0.369}, "r2SCAN": {"vacuum_step_hafnia_less_silica_eV": -1.573, "slab_gap_eV": 3.359, "highest_filled_state_shares": {"Si": 0.0, "O": 0.94, "Hf": 0.04, "Ga": 0.02, "Nb": 0.0}, "lowest_empty_state_shares": {"Si": 0.0, "O": 0.31, "Hf": 0.05, "Ga": 0.01, "Nb": 0.63}, "threshold_shift_V": -0.402, "largest_force_left_eV_per_angstrom": 0.083, "dopants": {"Ga": {"effective_coordination_number": 3.89, "oxygen_bond_angstrom": 1.852, "share_of_its_oxygens_on_Si": 0.25, "share_of_its_oxygens_on_Hf": 0.6}, "Nb": {"effective_coordination_number": 4.79, "oxygen_bond_angstrom": 1.934, "share_of_its_oxygens_on_Si": 0.09, "share_of_its_oxygens_on_Hf": 0.73}}, "Si_O_Si_bridges": 45, "oxygens_on_one_Si": 6, "O_O_bonds": 0}, "structure_from_the_learned_potentials": {"cell_angstrom": [10.5, 10.5, 29.0], "elements": "Si Si O O O Si O Si Si O O Si O O Si O O O O O O Si O O Si Si Si Si O O O Si O O O O Si O Si O O O O O Si O O O Si O O Si O Si O O Si O O O Si O Si O O O O O Si O Si O O O O Hf O Hf O Hf O O Hf O Hf Hf O O Hf O O O Hf O Hf O Hf O O O Hf O Hf O Hf Hf O Hf O O O O O O O O O O O O Hf O O O O Hf Hf O O Hf O O O Hf Hf Hf O Hf O O Hf O O O O O O Ga O O Ga Ga O O O Ga O Ga O O Ga Nb O O Nb O", "tags": "0110110001000111101101101011110110011101111111001001001110100000110001002121111122221222211212122111112211122121112121212212121212222122211122111111111111111111111111", "positions_angstrom": [[5.265, 9.789, 6.276], [7.5, 5.788, 9.296], [9.238, 1.714, 12.126], [4.364, 3.748, 6.68], [8.542, 5.248, 10.422], [2.936, 5.049, 13.99], [2.082, 4.79, 7.331], [4.171, 7.804, 8.289], [0.012, 1.104, 7.003], [3.376, 9.909, 12.033], [4.382, 6.175, 8.008], [0.307, 8.926, 6.011], [2.952, 1.602, 7.486], [7.851, 0.028, 10.61], [8.589, 9.15, 11.052], [6.877, 1.023, 12.91], [9.316, 2.956, 16.306], [5.263, 8.869, 7.653], [0.124, 3.65, 11.295], [7.48, 8.24, 11.824], [6.665, 4.502, 8.801], [3.522, 8.449, 11.372], [1.796, 2.934, 9.209], [0.81, 10.486, 6.114], [0.183, 2.383, 12.28], [8.231, 9.89, 6.248], [0.96, 6.92, 12.461], [6.28, 7.201, 11.585], [3.226, 4.077, 12.747], [1.467, 1.423, 12.006], [0.596, 0.721, 8.501], [5.935, 5.277, 13.949], [4.371, 5.778, 14.417], [3.448, 6.298, 5.64], [4.139, 8.991, 5.35], [6.415, 6.781, 10.015], [2.935, 0.879, 11.582], [7.167, 2.499, 10.609], [2.056, 1.378, 8.819], [1.904, 7.17, 16.1], [9.23, 8.319, 9.823], [10.26, 0.14, 14.824], [6.395, 5.918, 12.529], [5.693, 3.712, 13.449], [10.116, 4.883, 10.407], [4.148, 1.808, 12.113], [1.498, 8.148, 5.22], [10.365, 4.466, 8.807], [7.757, 1.334, 11.58], [6.758, 9.815, 5.589], [2.825, 8.132, 7.431], [6.066, 3.293, 9.718], [8.307, 6.558, 8.1], [2.994, 7.885, 5.823], [3.802, 8.239, 9.793], [2.903, 0.683, 9.967], [4.597, 3.349, 12.279], [8.932, 0.849, 6.639], [2.121, 7.784, 11.784], [9.318, 9.075, 5.322], [3.603, 5.219, 6.9], [0.397, 2.699, 6.892], [4.455, 2.186, 7.287], [5.073, 0.924, 6.45], [5.027, 3.897, 10.817], [0.264, 6.17, 11.204], [5.297, 2.321, 8.686], [10.45, 8.149, 7.429], [1.056, 3.74, 8.001], [4.856, 7.826, 12.029], [9.045, 8.014, 8.259], [8.076, 9.159, 7.681], [2.129, 5.575, 23.72], [5.597, 9.593, 20.104], [9.125, 5.575, 23.717], [9.097, 8.328, 18.307], [5.339, 3.93, 16.247], [3.936, 5.584, 19.628], [0.048, 2.151, 19.144], [7.24, 0.381, 19.708], [9.118, 2.766, 23.776], [2.124, 0.325, 23.726], [0.376, 1.617, 23.354], [0.38, 0.363, 21.771], [9.117, 3.316, 18.315], [9.131, 9.454, 22.257], [9.13, 0.326, 23.728], [0.375, 3.089, 21.968], [3.877, 6.865, 23.353], [5.95, 8.337, 16.292], [4.148, 9.373, 17.997], [5.626, 8.015, 23.78], [7.313, 5.66, 19.61], [5.622, 0.324, 23.713], [2.381, 8.008, 17.788], [7.384, 0.358, 21.77], [2.128, 4.202, 22.249], [9.098, 6.925, 19.801], [2.038, 4.384, 20.146], [4.512, 10.477, 14.86], [6.43, 0.195, 14.65], [7.905, 1.759, 18.5], [9.122, 4.2, 22.251], [7.363, 5.611, 21.77], [0.447, 5.898, 19.619], [3.951, 0.377, 19.552], [3.562, 4.213, 18.152], [5.62, 4.205, 22.253], [2.129, 2.767, 23.777], [2.336, 6.842, 19.567], [2.127, 8.017, 23.778], [0.454, 4.506, 18.016], [9.124, 4.443, 20.075], [5.623, 4.488, 20.175], [7.381, 8.335, 21.968], [7.295, 4.236, 18.157], [5.622, 5.573, 23.731], [9.152, 9.806, 20.119], [3.865, 0.356, 21.765], [2.332, 1.569, 19.778], [5.627, 9.446, 22.249], [5.619, 2.765, 23.777], [10.252, 10.133, 17.898], [3.878, 8.332, 21.96], [3.946, 1.524, 17.64], [3.872, 1.616, 23.346], [1.96, 3.018, 18.488], [3.874, 3.079, 21.952], [7.306, 9.506, 18.224], [7.376, 6.864, 23.354], [0.38, 8.335, 21.958], [0.381, 5.612, 21.765], [7.369, 3.085, 21.958], [0.506, 0.304, 19.687], [0.38, 6.869, 23.348], [2.128, 9.453, 22.251], [3.881, 5.608, 21.769], [5.942, 2.624, 17.569], [6.57, 1.358, 16.195], [7.745, 9.099, 14.454], [7.372, 1.619, 23.349], [9.132, 8.015, 23.78], [4.098, 6.68, 17.604], [2.089, 9.868, 16.695], [1.712, 5.92, 13.479], [1.312, 2.122, 16.664], [9.756, 9.51, 12.071], [4.006, 5.104, 16.516], [0.445, 7.521, 18.269], [5.591, 1.601, 19.51], [9.533, 9.339, 13.848], [0.24, 7.004, 15.462], [2.142, 9.597, 19.956], [5.575, 6.957, 19.651], [10.241, 5.273, 15.339], [7.466, 7.533, 15.554], [6.985, 5.864, 15.005], [3.719, 0.15, 16.433], [0.016, 7.644, 13.659], [7.404, 7.01, 17.968], [0.554, 0.347, 16.386], [5.81, 8.227, 18.175], [2.5, 4.41, 15.435], [9.218, 7.8, 16.231], [0.348, 3.58, 15.544], [0.392, 2.931, 13.804]]}, "structure_after_r2SCAN": {"cell_angstrom": [10.5, 10.5, 29.0], "elements": "Si Si O O O Si O Si Si O O Si O O Si O O O O O O Si O O Si Si Si Si O O O Si O O O O Si O Si O O O O O Si O O O Si O O Si O Si O O Si O O O Si O Si O O O O O Si O Si O O O O Hf O Hf O Hf O O Hf O Hf Hf O O Hf O O O Hf O Hf O Hf O O O Hf O Hf O Hf Hf O Hf O O O O O O O O O O O O Hf O O O O Hf Hf O O Hf O O O Hf Hf Hf O Hf O O Hf O O O O O O Ga O O Ga Ga O O O Ga O Ga O O Ga Nb O O Nb O", "tags": "0110110001000111101101101011110110011101111111001001001110100000110001002121111122221222211212122111112211122121112121212212121212222122211122111111111111111111111111", "positions_angstrom": [[5.265, 9.789, 6.276], [7.514, 5.784, 9.292], [9.236, 1.589, 12.183], [4.364, 3.748, 6.68], [8.554, 5.251, 10.428], [3.07, 4.757, 14.037], [2.082, 4.79, 7.331], [4.171, 7.804, 8.289], [0.012, 1.104, 7.003], [3.158, 9.772, 12.014], [4.382, 6.175, 8.008], [0.307, 8.926, 6.011], [2.952, 1.602, 7.486], [7.969, -0.089, 10.602], [8.713, 9.048, 11.078], [6.895, 0.8, 12.853], [9.548, 2.339, 16.257], [5.263, 8.869, 7.653], [0.02, 3.536, 11.286], [7.636, 8.1, 11.858], [6.665, 4.502, 8.801], [3.577, 8.35, 11.397], [1.799, 2.932, 9.212], [0.81, 10.486, 6.114], [0.182, 2.273, 12.266], [8.231, 9.89, 6.248], [1.127, 6.63, 12.502], [6.347, 7.186, 11.571], [3.32, 3.863, 12.736], [1.464, 1.367, 11.87], [0.596, 0.721, 8.501], [6.07, 5.03, 13.815], [4.542, 5.424, 14.468], [3.448, 6.298, 5.64], [4.139, 8.991, 5.35], [6.444, 6.802, 9.993], [2.916, 0.766, 11.513], [7.201, 2.391, 10.58], [2.056, 1.378, 8.819], [2.12, 6.781, 16.062], [9.314, 8.253, 9.814], [10.558, -0.287, 14.82], [6.299, 5.846, 12.44], [5.84, 3.485, 13.296], [10.113, 4.81, 10.41], [4.199, 1.609, 12.04], [1.498, 8.148, 5.22], [10.365, 4.466, 8.807], [7.787, 1.212, 11.561], [6.758, 9.815, 5.589], [2.825, 8.132, 7.431], [6.118, 3.248, 9.702], [8.307, 6.558, 8.1], [2.994, 7.885, 5.823], [3.804, 8.177, 9.806], [2.941, 0.624, 9.9], [4.663, 3.145, 12.209], [8.932, 0.849, 6.639], [2.371, 7.416, 11.891], [9.318, 9.075, 5.322], [3.603, 5.219, 6.9], [0.397, 2.699, 6.892], [4.455, 2.186, 7.287], [5.073, 0.924, 6.45], [5.045, 3.796, 10.785], [0.373, 6.017, 11.216], [5.297, 2.321, 8.686], [10.45, 8.149, 7.429], [1.056, 3.74, 8.001], [5.019, 7.987, 12.018], [9.045, 8.014, 8.259], [8.076, 9.159, 7.681], [2.396, 4.702, 23.656], [5.863, 8.766, 20.048], [9.391, 4.702, 23.652], [9.342, 7.583, 18.306], [5.614, 3.372, 16.254], [4.183, 4.822, 19.6], [0.366, 1.354, 19.02], [7.501, -0.407, 19.638], [9.385, 1.893, 23.712], [2.39, -0.548, 23.662], [0.642, 0.744, 23.29], [0.646, -0.51, 21.706], [9.401, 2.537, 18.278], [9.398, 8.581, 22.192], [9.396, -0.547, 23.663], [0.642, 2.216, 21.903], [4.144, 5.992, 23.288], [6.156, 7.539, 16.288], [4.447, 8.718, 17.94], [5.893, 7.142, 23.715], [7.592, 4.893, 19.576], [5.889, -0.548, 23.648], [2.6, 7.374, 17.85], [7.651, -0.515, 21.706], [2.394, 3.33, 22.184], [9.37, 6.113, 19.79], [2.316, 3.559, 20.089], [4.751, 9.898, 14.864], [6.6, -0.152, 14.564], [8.166, 1.036, 18.517], [9.389, 3.327, 22.186], [7.629, 4.738, 21.706], [0.71, 5.1, 19.564], [4.228, -0.379, 19.522], [3.835, 3.51, 18.089], [5.886, 3.332, 22.188], [2.396, 1.894, 23.712], [2.564, 6.056, 19.564], [2.394, 7.144, 23.714], [0.749, 3.744, 17.944], [9.407, 3.618, 20.033], [5.878, 3.641, 20.079], [7.648, 7.462, 21.903], [7.612, 3.536, 18.094], [5.889, 4.7, 23.666], [9.412, 8.983, 20.058], [4.131, -0.517, 21.7], [2.585, 0.756, 19.77], [5.894, 8.574, 22.185], [5.886, 1.892, 23.712], [10.475, 9.398, 17.85], [4.144, 7.459, 21.895], [4.147, 0.908, 17.653], [4.138, 0.743, 23.282], [2.294, 2.212, 18.429], [4.14, 2.206, 21.887], [7.543, 8.771, 18.141], [7.643, 5.992, 23.29], [0.646, 7.462, 21.893], [0.648, 4.74, 21.701], [7.636, 2.212, 21.893], [0.783, -0.482, 19.62], [0.646, 5.996, 23.284], [2.395, 8.58, 22.186], [4.148, 4.736, 21.704], [6.148, 2.067, 17.618], [6.753, 0.846, 16.204], [7.923, 8.771, 14.48], [7.639, 0.746, 23.284], [9.398, 7.142, 23.715], [4.298, 6.04, 17.621], [2.326, 9.336, 16.854], [1.797, 5.602, 13.57], [1.584, 1.55, 16.563], [9.892, 9.357, 12.096], [4.248, 4.498, 16.489], [0.67, 6.733, 18.224], [5.852, 0.801, 19.489], [9.717, 9.006, 13.847], [0.456, 6.558, 15.438], [2.392, 8.751, 19.827], [5.826, 6.14, 19.628], [10.452, 4.825, 15.512], [7.711, 7.101, 15.418], [7.272, 5.455, 14.769], [3.971, -0.503, 16.452], [0.143, 7.322, 13.666], [7.67, 6.29, 18.004], [0.802, -0.225, 16.408], [6.053, 7.443, 18.146], [2.704, 3.988, 15.432], [9.398, 7.302, 16.192], [0.56, 3.12, 15.619], [0.51, 2.717, 13.791]]}, "run_times": ["melt and quench of 2 cells with the learned potential PET-MAD, 64 runs (166 atoms): 2,062 to 4,913 s each on 4 vCPUs (AMD EPYC, Intel Xeon).", "r²SCAN relaxation, 128 runs (166 atoms): 105 to 1,262 s each on 16 vCPUs (AMD EPYC, Intel Xeon).", "HSE06 single point, 4 runs (166 atoms): 441 to 734 s each on 16 vCPUs (AMD EPYC)."]}